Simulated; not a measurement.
{"formula": "Co3RhS6", "space_group": "R-3", "property": "magnetic ground state among collinear orders", "method": {"name": "r²SCAN", "program": "dft", "known_error": "On insulators without a U in our tests, it told rightly whether a magnet has a net moment or is an antiferromagnet in 124 of 135, missed measured ordered moments by 0.4 μB on average, and gave an order to 9 of 22 that really have none. Its competing phases and elements may have used one too. Put on one zero, their energies agreed within 0.13 meV per atom in nine of ten, but about one magnetic run in fifty ended in another state."}, "caution": "Some of these results are doubtful; see the notes after them.", "structure": {"cell": {"a": 5.766, "c": 16.179}, "sites": [["Co", "3a", 0, 0, 0], ["Co", "6c", 0, 0, 0.3212], ["Rh", "3b", 0, 0, 0.5], ["S", "18f", 0.0086, 0.3207, 0.5947]], "relaxed_in": "r²SCAN", "starting_structure": "a calculated one from the Alexandria database"}, "values": {"magnetic_order": "none", "kind_of_order_is_decided_in_this_method": true, "net_moment_μB_per_formula_unit": 0.0}, "ground_state": {"method": "r²SCAN", "program": "dft", "energy_above_hull_meV_per_atom": 58}, "notes_on_the_results": {"notes": ["No lower state came from starting with parallel or opposed spins.", "In r²SCAN, a gap as narrow as this crystal's is often half the real one, or less."]}}